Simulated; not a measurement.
{"formula": "NaInZrBr6", "space_group": "P-31c", "property": "spin–orbit splittings at the band edges", "method": {"name": "r²SCAN with spin–orbit coupling", "program": "dft", "known_error": "In our tests on 11 semiconductors with no atom heavier than tellurium, r²SCAN's split-off energies were typically 5% under the measured ones (in Carrier and Wei, arXiv:cond-mat/0403409), while its gaps are usually too narrow, and its spin splittings have had only one test against measurement (Sakano et al., arXiv:1205.3005)."}, "notes": ["The bands, and so the gap, were made self-consistent with spin–orbit coupling, with no atom moved.", "The crystal has an inversion, which with time reversal keeps every level twofold, so no band's spins are split.", "The remaining notes are on the crystal's structure and ground state.", "The gap of a halide in r²SCAN+rVV10 is typically 25 to 35% too narrow, by our tests."], "structure": {"cell": {"a": 7.265, "c": 13.112}, "sites": [["Na", "2c", "1/3", "2/3", 0.25], ["In", "2b", 0, 0, 0], ["Zr", "2d", "2/3", "1/3", 0.25], ["Br", "12i", 0.0283, 0.3839, 0.6322]], "relaxed_in": "r²SCAN+rVV10", "starting_structure": "a calculated one from the Alexandria database"}, "values": {"r²SCAN_gap_without_the_coupling_eV": 1.62, "r²SCAN_gap_with_the_coupling_eV": 1.61, "valence_top_at": "Γ", "conduction_bottom_at": "M", "valence_spin_splitting_meV": 0, "valence_spin_splitting_coefficient_α_eV_Å": 0, "conduction_spin_splitting_meV": 0, "conduction_spin_splitting_coefficient_α_eV_Å": 0}, "ground_state": {"method": "r²SCAN+rVV10", "program": "dft", "energy_above_hull_meV_per_atom": 33, "magnetic_order": "none"}, "notes_on_the_results": {"notes": ["Without the coupling, neither edge is a threefold level that lies clear of the other bands, so no split-off energy is given."]}, "run_times": {"this_property": ["r²SCAN single point, 2 runs (18 atoms): 15 s (32 k-points) and 21 s (75 k-points) on 4 vCPUs (Intel Xeon).", "r²SCAN single point with band energies (18 atoms, 32 k-points, bands at 25 k-points): 11 s on 16 vCPUs (Intel Xeon).", "r²SCAN single point with band energies (18 atoms, 32 k-points, bands at 9 k-points): 21 s on 4 vCPUs (Intel Xeon).", "r²SCAN+SOC single point with band energies (18 atoms, 32 k-points, with a search for the band edges over many further k-points): 21 s on 16 vCPUs (Intel Xeon).", "Together these used 12 vCPU-minutes."]}}